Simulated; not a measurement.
{"fragment": "NiCp(NO)", "formula": "NiC5H5NO", "covered_by": "H*, 3 in the cell, or 2.6 a nm²", "abbreviations": {"Cp": "cyclopentadienyl, C5H5"}, "face": "NiSi(111)", "about": "Part of a network of reactions for the thermal atomic layer deposition of NiSi on itself. The slab was cut from the crystal at rev-vdW-DF2's lattice (a = 5.156, b = 3.364, c = 5.600 Å), and is 8.2 Å thick, with its lowest 57% of atoms held and Ni and Si outermost. In rev-vdW-DF2 it had the lowest surface energy, by only 1 to 3%, of 39 endings of 9 low-index faces that aren't polar, each in its smallest cell, at chemical potentials midway between those of the film's equilibria with its two neighbouring solids. In rev-vdW-DF2's tests of this slab with Cl, CO and an adatom, a finer k-mesh than the energies' moved an energy of adsorption by up to 0.01 eV (0.8%), a wider cell (where the site was the same) by 0.009 eV (0.7%), and more held layers by 0.03 eV (2.3%), where the percentages are of those energies' mean size.", "method": "Plane-wave PAW DFT in our DFT code. rev-vdW-DF2 made the structures and vibrations, from starts that learned potentials proposed, and r²SCAN+rVV10, optB88-vdW and RPBE are single points on those structures. optB88-vdW is close kin to rev-vdW-DF2, so their agreement shows little. RPBE has no dispersion, so it binds large fragments too weakly, to the slab and to each other. A star marks what is adsorbed. Energies are electronic, with no zero-point energy unless they say so. PET-MAD ran with D3 dispersion. The slab is Ni42Si48, with its lowest 51 atoms held, in a cell of 1.16 nm² by 25 Å, with a dipole correction. Its k-mesh is 2×2 shifted for structures and 3×3 shifted for energies, which are extrapolated from a Gaussian smearing of 0.2 eV. Each energy had a search for lower electronic states. rev-vdW-DF2's also tested for a magnet, and the other methods have spin only where it found one. In a bond or a structure the slab's atoms are marked (s) and the layer's (l), and z is from the slab's highest atom under the layer alone. Atoms count as bonded within 1.22 times the sum of their covalent radii plus 0.1 Å, and hollows of different stacking aren't told apart. Wavenumbers are with the slab held still, so by the reduced mass the stretch of a bond to one of its atoms is too low, by up to about half where that atom is much the lighter. The layer is held still too, so the stretch of a heavy atom's bond to one of its light atoms can be several times too low. The layer's copies are spectators, and whatever the equation names is added to them. Every structure has that same count, which stay whole on the slab but are arranged anew, and its energy is taken against the layer alone, as its own search arranged it, which needn't be the lowest way. What is added can squeeze the spectators into the rest of a small cell, which can cost more than on a wide face at this coverage. Only a metal atom that is added, bare or in a complex, may bond to spectators, and not if one of its ligands is their like. Any other bond to one counts as another species, and so as another step. Whether such a layer would form, or last at a process's temperature, isn't tested here.", "the_layer_alone_in_rev-vdW-DF2": {"copies_by_their_bonds": {"H to 1 Si": 3}}, "known_errors": ["Against 9 binding energies of H, O and small molecules on Ru, Rh and Ir, derived from measurements, the mean absolute error was 0.33 eV (29% of the mean size) in rev-vdW-DF2, 0.49 (43%) in r²SCAN+rVV10, 0.33 (29%) in optB88-vdW and 0.29 (25%) in RPBE. In rev-vdW-DF2, all of them were too strong. RPBE's error is mostly that of NH₃ and two alkanes, which it binds too weakly or not at all. In rev-vdW-DF2, 7 differences between them of over 0.2 eV (0.61 on average) were 25% off, and 100% had the right sign. So rev-vdW-DF2 missed our pass mark (0.2 eV and 25%, with differences under 50% off and 85% right in sign). Trends between faces are barely tested. No measured case had a halogen, a precursor or a large ligand, or was on Mo or a compound.", "In all 26 whole reactions that were checked against tabulated enthalpies (of metal halides, carbonyls and RuO₄), all four methods put the way from the gaseous precursor to the film too far uphill, by a mean 1.6 to 1.9 eV a molecule (47% to 57% of the mean size). Their spread doesn't show this error, and how it's shared among the steps is unknown.", "That check is of clean faces. Among spectators only two values were checked, water's binding among O on Ru and CO's barrier to burning among O on Rh (with 0.44 of a layer, against the measured 0.5), and the mean absolute error was 0.18 eV (20% of the mean size) in rev-vdW-DF2, 0.33 (37%) in r²SCAN+rVV10, 0.18 (21%) in optB88-vdW and 0.27 (30%) in RPBE. These are too few for a pass.", "A lower arrangement may exist. A fragment that is no step's reactant has seldom had such a start.", "Of 161 random states and tops on covered faces, a search twice as long from another seed found one lower by over 0.1 eV for 29 (18%), by 1.12 eV at most, and only a higher one for 25. It found one for 1 of the 2 that had none.", "In 14 random cases with no spin in the narrower cells, VASP's r²SCAN+rVV10 gave the saddles' heights over their two ends within 0.008 eV of this program's on average (1.0% of their mean size), and 0.04 eV at worst."], "search": "The learned potential PET-MAD relaxed 56 starts, and then 32 changes to the lowest. The starts brought the free molecule down onto the layer or into a hole in it, or took its poses from the clean face, so a lower form may lie behind a barrier. Another learned potential relaxed the lowest again. DFT relaxed 5 of the proposed structures.", "reaction": "NiCp(NO)(g) → NiCp(NO)*", "its_energy_eV": {"covered": {"rev-vdW-DF2": -2.27, "r²SCAN+rVV10": -2.84, "optB88-vdW": -2.37, "RPBE": -0.52, "range": "2.32 eV, 116% of their mean size (0.57 eV without RPBE)", "signs": "agree"}, "clean": {"rev-vdW-DF2": -2.77, "r²SCAN+rVV10": -3.27, "optB88-vdW": -2.86, "RPBE": -1.33}}, "rise_from_the_clean_face_eV": {"rev-vdW-DF2": 0.49, "r²SCAN+rVV10": 0.43, "optB88-vdW": 0.49, "RPBE": 0.81, "range": "0.38 eV, 68% of their mean size (0.06 eV without RPBE)", "signs": "agree"}, "entrance": "PET-MAD pressed the molecule through the layer onto the slab and lifted it off in several ways, and DFT relaxed only the highest point of the lowest one or two, with the height of its centre held and springs that keep its bonds from stretching far, which can raise it. A point whose layer then moved by over 0.8 Å is passed over, so the easiest way in may be lower. It lay 2.9 Å from the slab, and at -0.34 eV against the free molecule in rev-vdW-DF2. So no clear barrier over the gas was seen, but the potential may hide one further in.", "in_rev-vdW-DF2": {"bonded": "Ni to 1 Ni and 2 Si; N to 1 Ni and 1 Si; O to 1 Si", "bonded_on_the_clean_face": "Ni to 1 Ni and 2 Si; N to 2 Si; O to 1 Si", "bonds_to_the_slab_Å": {"Ni1–Si(s)": [2.33, 2.71], "Ni1–Ni(s)": [2.48], "N12–Si(s)": [1.77], "N12–Ni(s)": [2.07], "O13–Si(s)": [1.72]}, "own_bonds_Å": {"Ni1–C2": 2.12, "Ni1–C4": 2.12, "C2–C4": 1.42, "Ni1–C6": 2.15, "C4–C6": 1.44, "Ni1–C8": 2.14, "C6–C8": 1.41, "Ni1–C10": 2.08, "C2–C10": 1.43, "C8–C10": 1.44, "Ni1–N12": 1.92, "N12–O13": 1.49}, "bader_charge_e": -1.69, "bader_charges_e": {"Ni1": 0.4, "C2": -0.09, "C4": -0.09, "C6": -0.09, "C8": -0.09, "C10": -0.12, "N12": -0.98, "O13": -0.98}, "work_function_eV": {"the_layer_alone": 4.91, "with_it": 4.38}, "to_the_nearest_spectators_Å": ["H9–H(l) 2.45", "Ni1–H(l) 2.78", "H11–H(l) 3.58"], "structure_Å": "Ni1 0.00 0.00 1.35; C2 0.45 -1.09 3.11; H3 1.13 -1.94 3.14; C4 0.80 0.28 3.29; H5 1.80 0.67 3.46; C6 -0.40 1.08 3.17; H7 -0.44 2.16 3.24; C8 -1.47 0.21 2.89; H9 -2.51 0.48 2.74; C10 -0.95 -1.13 2.81; H11 -1.53 -2.03 2.60; N12 1.08 1.15 0.26; O13 1.92 2.19 0.93; Si(s) -0.29 1.82 -0.64; Si(s) -0.29 -1.69 -0.24; Ni(s) -1.83 0.13 -0.31; Ni(s) 2.11 0.74 -1.49; Si(s) 3.15 2.41 -0.26; H(l) -3.02 2.52 1.48; H(l) 2.68 -0.74 1.44; H(l) -4.37 -3.91 1.50"}, "run_times": ["a search for a fragment's layers with the learned potential PET-MAD (117 atoms): 1,780 s on 16 vCPUs (AMD EPYC).", "anneals by molecular dynamics, and relaxations with a learned potential, and not DFT (93 atoms): 86 s on one shared H100.", "relaxations with a learned potential, and not DFT, 2 runs (93 to 106 atoms): 1 s each on one shared H100.", "rev-vdW-DF2 relaxation of a slab in our DFT code, 10 runs (93 to 106 atoms): 55 to 1,915 s each on 16 vCPUs (AMD EPYC, Intel Xeon).", "rev-vdW-DF2 single point on a slab in our DFT code, with a search for lower electronic states, 8 runs (93 to 106 atoms): 27 to 676 s each on 16 vCPUs (AMD EPYC, Intel Xeon).", "a search for a fragment's poses with the learned potential PET-MAD (103 atoms): 1,452 s on 16 vCPUs (AMD EPYC).", "a search for a fragment's poses among spectators with the learned potential PET-MAD (106 atoms): 858 s on 16 vCPUs (AMD EPYC).", "r²SCAN+rVV10 single point on a slab in our DFT code, with a search for lower electronic states, 4 runs (93 to 106 atoms): 192 to 597 s each on 16 vCPUs (AMD EPYC, Intel Xeon).", "optB88-vdW single point on a slab in our DFT code, with a search for lower electronic states, 4 runs (93 to 106 atoms): 49 to 313 s each on 16 vCPUs (AMD EPYC, Intel Xeon).", "RPBE single point on a slab in our DFT code, with a search for lower electronic states, 4 runs (93 to 106 atoms): 46 to 116 s each on 16 vCPUs (AMD EPYC, Intel Xeon).", "rev-vdW-DF2 force constants of an adsorbate by finite differences in our DFT code, 3 runs (106 atoms): 488 to 1,407 s each on 16 vCPUs (Intel Xeon).", "rev-vdW-DF2 relaxation with a molecule's height held in our DFT code, with the learned potential PET-MAD choosing the steps, 2 runs (106 atoms): 227 to 278 s each on 16 vCPUs (AMD EPYC, Intel Xeon)."]}